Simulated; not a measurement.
{"formula": "Ba2CdUS6", "space_group": "C2/m", "property": "band gap", "method": {"name": "HSE06, without phonons or spin–orbit coupling, but for the values that name the coupling", "program": "dft", "known_error": "In our three tests on gaps that end in an empty f level, HSE06 without spin–orbit coupling lay 0 to 1.1 eV above the measured optical gap."}, "notes": ["The change that spin–orbit coupling makes to the gap is from HSE06 made self-consistent with it.", "Coordinates of k are in the reciprocal axes of the conventional cell."], "structure": {"cell": {"a": 12.416, "b": 7.07, "c": 7.351, "beta": 126.12}, "sites": [["Ba", "4i", 0.2537, 0, 0.7465], ["Cd", "2a", 0, 0, 0], ["U", "2d", 0, 0.5, 0.5], ["S", "4i", 0.2552, 0, 0.1733], ["S", "8j", 0.0447, 0.2524, 0.3035]], "relaxed_in": "r²SCAN+rVV10", "starting_structure": "a calculated one from the Alexandria database"}, "values": {"band_gap_eV": 1.88, "gap_type": "indirect", "valence_top_at": "zone-boundary point k = (1, 0, 0)", "conduction_bottom_at": "zone-boundary point k = (1, 0, −0.5)", "least_direct_gap_eV": 2.03, "least_direct_gap_at": "zone-boundary point k = (1, 0, −0.5)", "band_gap_with_spin_orbit_eV": 1.79, "gap_type_with_spin_orbit": "direct, or nearly so", "least_direct_gap_with_spin_orbit_eV": 1.79}, "ground_state": {"method": "r²SCAN+rVV10", "program": "dft", "energy_above_hull_meV_per_atom": 17, "band_gap_eV": 1.05, "band_gap_with_spin_orbit_eV": 0.89, "magnetic_order": "none"}, "run_times": {"this_property": ["HSE06 single point with band energies, 2 runs (10 atoms, bands at 1 k-point): 19 s (16 k-points) and 2.1 min (4×4×4 k-mesh) on 16 vCPUs.", "HSE06+SOC single point with band energies (10 atoms, 16 k-points, bands at 1 k-point): 4.7 min on 16 vCPUs (Intel Xeon).", "Together these used 1.9 vCPU-hours."]}}